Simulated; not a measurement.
{"formula": "KC6O3NH2Cl2", "space_group": "P-1", "property": "Seebeck coefficient against doping and temperature", "of": {"carriers": "holes"}, "method": {"name": "Boltzmann equation at a constant relaxation time, on r²SCAN's bands with spin–orbit coupling and without rVV10", "program": "The DFT code and BoltzTraP2 26.3.1", "known_error": "In our only tests with gaps over 1 eV in r²SCAN, on three oxides and TiCoSb, whose gaps reach 2.2 eV, it fell short of all 14 measured coefficients, typically by a third. Our checks add no k-points between the lines that a note describes, so a value can occasionally be off by several times what they show, above all where many bands cross near an edge, as in a supercell."}, "notes": ["Each mass is that of one parabolic band with as many holes and the same conductivity or Seebeck coefficient.", "While one sign of carrier conducts, the coefficient depends on how the relaxation time changes with energy, and not on its length. The second set of values has scattering in proportion to the density of states, which in doped crystals missed measurements by more, nearly always falling short, and sometimes had the wrong sign.", "The highest power factor is sought among the dopings of 10¹⁷ to 10²¹ per cm³ that give the coefficient the carriers' own sign, and leave the Fermi level within 0.5 eV of the gap.", "Doping only moves the Fermi level in the static crystal's bands, which is crude at 10²¹ per cm³. Phonon drag and polarons are left out, and whether the crystal can be so doped or so heated isn't calculated.", "The remaining notes are on the crystal's structure and ground state.", "The gap in r²SCAN+rVV10 is typically 20 to 30% too narrow, by our tests."], "caution": "Some of these results are doubtful; see the notes after them.", "structure": {"cell": {"a": 4.321, "b": 6.66, "c": 14.718, "alpha": 88.63, "beta": 81.11, "gamma": 77.17}, "sites": [["K", "2i", 0.1753, 0.2, 0.4474], ["C", "2i", 0.1415, 0.9765, 0.7765], ["C", "2i", 0.1683, 0.0343, 0.8629], ["C", "2i", 0.2543, 0.0741, 0.693], ["C", "2i", 0.3163, 0.1984, 0.8734], ["C", "2i", 0.4188, 0.2339, 0.7097], ["C", "2i", 0.4423, 0.2959, 0.7987], ["O", "2i", 0.2116, 0.0173, 0.6156], ["O", "2i", 0.2809, 0.5346, 0.3474], ["O", "2i", 0.4221, 0.7211, 0.4452], ["N", "2i", 0.4245, 0.6689, 0.364], ["H", "2i", 0.0773, 0.9535, 0.9222], ["H", "2i", 0.4357, 0.5819, 0.1937], ["Cl", "2i", -0.0301, 0.7699, 0.7631], ["Cl", "2i", 0.3469, 0.272, 0.9832]], "relaxed_in": "r²SCAN+rVV10", "starting_structure": "a measured one from the Crystallography Open Database"}, "values": {"net_doping_per_cm3": [1e+18, 1e+19, 1e+20, 1e+21], "seebeck_coefficient_microvolt_per_K": {"300 K": [634, 436, 238, 59], "600 K": [692, 494, 295, 102], "900 K": [720, 523, 325, 126]}, "seebeck_coefficient_with_scattering_by_density_of_states_microvolt_per_K": {"300 K": [620, 422, 223, 35], "600 K": [671, 472, 274, 78], "900 K": [700, 503, 304, 106]}, "seebeck_coefficient_by_axis_microvolt_per_K": {"best conducting": {"300 K": [636, 438, 240, 65], "600 K": [698, 500, 302, 112], "900 K": [729, 532, 334, 136]}, "second": {"300 K": [630, 432, 233, 44], "600 K": [677, 478, 279, 71], "900 K": [695, 499, 299, 90]}, "third": {"300 K": [641, 444, 253, 111], "600 K": [752, 554, 358, 175], "900 K": [725, 606, 409, null]}}, "conductivity_over_relaxation_time_1e18_per_ohm_m_s": {"300 K": [0.012, 0.12, 1.2, 9.7], "600 K": [0.01, 0.1, 0.99, 8.2], "900 K": [0.0084, 0.083, 0.81, 6.8]}, "conductivity_over_relaxation_time_by_axis_1e18_per_ohm_m_s": {"best conducting": {"300 K": [0.024, 0.24, 2.4, 20], "600 K": [0.021, 0.21, 2.1, 18], "900 K": [0.018, 0.18, 1.8, 15]}, "second": {"300 K": [0.012, 0.12, 1.2, 8.7], "600 K": [0.0093, 0.093, 0.9, 6.6], "900 K": [0.007, 0.069, 0.67, 5.0]}, "third": {"300 K": [0.00013, 0.0013, 0.012, 0.14], "600 K": [0.00014, 0.0014, 0.014, 0.16], "900 K": [0.00017, 0.0016, 0.016, null]}}, "undoped_seebeck_coefficient_microvolt_per_K": {"900 K": 764}, "undoped_seebeck_coefficient_with_scattering_by_density_of_states_microvolt_per_K": {"900 K": 852}, "undoped_seebeck_coefficient_by_axis_microvolt_per_K": {"best conducting": {"900 K": 854}, "second": {"900 K": 725}, "third": {"900 K": -629}}, "undoped_conductivity_over_relaxation_time_1e18_per_ohm_m_s": {"900 K": 0.00081}, "undoped_conductivity_over_relaxation_time_by_axis_1e18_per_ohm_m_s": {"best conducting": {"900 K": 0.0017}, "second": {"900 K": 0.00069}, "third": {"900 K": 8.9e-05}}, "undoped_carriers_of_each_sign_per_cm3": {"900 K": 9e+16}, "fermi_level_below_the_valence_band_top_eV": {"300 K": [-0.14, -0.08, -0.01, 0.1], "600 K": [-0.32, -0.2, -0.08, 0.09], "900 K": [-0.52, -0.34, -0.16, 0.06]}, "conductivity_mass_in_electron_masses": {"300 K": [2.3, 2.3, 2.4, 2.9], "600 K": [2.8, 2.8, 2.8, 3.4], "900 K": [3.4, 3.4, 3.5, 4.1]}, "seebeck_mass_in_electron_masses": {"300 K": [3.0, 3.0, 2.8, 2.0], "600 K": [2.3, 2.3, 2.3, 1.8], "900 K": [2.0, 2.0, 1.9, 1.6]}, "highest_power_factor_over_relaxation_time_1e10_W_per_m_K2_s": {"300 K": 7.5, "600 K": 12, "900 K": 13}, "doping_at_that_power_factor_per_cm3": {"300 K": 2e+20, "600 K": 4e+20, "900 K": 5e+20}, "seebeck_coefficient_at_that_power_factor_microvolt_per_K": {"300 K": 173, "600 K": 184, "900 K": 189}, "gap_of_these_bands_eV": 1.51}, "ground_state": {"method": "r²SCAN+rVV10", "program": "dft", "energy_above_hull_meV_per_atom": 484, "magnetic_order": "none"}, "notes_on_the_results": {"notes": ["The bands have a gap of 1.51 eV, against a gap of 1.51 eV without spin–orbit coupling.", "The sums count the calculated bands' states within 1.2 eV of the band edges, with BoltzTraP2's limit on the Fermi function's argument (fd._FD_XMAX) set to 60. For the second set, our script finds the mean squared velocity at each energy in bins of 0.005 meV, on up to eight randomly shifted k-meshes.", "BoltzTraP2 interpolated the bands from 708 k-points that symmetry leaves distinct, and misses further points near the edges by about 1 meV. The crystal's lattice planes lie up to 14.5 Å apart, so each k-point near a band edge was put on a line of 16 across the zone, at right angles to those planes. As a check, the sums were repeated with lines of half as many, and with a Fourier series that is smoother from one line to the next, each time with other random shifts. That changes the given tables of Seebeck coefficients and conductivities by 5% or less, with a coefficient's size taken as at least 86 μV/K and at most 500. Any that it changes by over 5%, or doesn't give, is null, as is an axis's coefficient wherever its conductivity is. So is any mass or power factor that rests on one, or itself changes by over 10%, or whose best doping isn't settled.", "The undoped values hang on the gap, and the coefficient above all on the assumption that electrons and holes have the same relaxation time. At 900 K they hold only for a perfect crystal, since a real one's defects can outnumber so few carriers. At 300 and 600 K so few carriers cross the gap that they aren't given.", "The values without an axis are for grains of all orientations side by side. In so low a symmetry the axes are the conductivity's principal ones, which are found anew at each doping and temperature. It can conduct under 5% as well along the third as it does at best, so the coefficient there is of little use.", "The remaining notes are on the crystal's structure and ground state.", "Its volume ends 7% smaller than in the measured structure from which it began. The calculation leaves out thermal and zero-point expansion."]}, "run_times": {"this_property": ["r²SCAN single point, 2 runs (30 atoms): 8 s (30 k-points) and 19 s (120 k-points) on 16 vCPUs (AMD EPYC).", "r²SCAN single point with band energies, 2 runs (30 atoms, 30 k-points): 10 s (bands at 7 k-points) and 13 s (bands at 78 k-points) on 16 vCPUs (AMD EPYC).", "r²SCAN+SOC single point with band energies, 2 runs (30 atoms, 30 k-points): 71 s (bands at 82 k-points) and 82 s (bands at 62 k-points) on 16 vCPUs (Intel Xeon).", "r²SCAN+SOC single point with band energies, 3 runs (30 atoms, 30 k-points): from 98 s to 3.5 min (both of those: bands at 199 k-points) on 16 vCPUs (Intel Xeon), summing to 8.7 min.", "BoltzTraP2, band interpolation and Boltzmann transport, 3 runs (30 atoms, 5 bands): from 6 s (356 irreducible k-points) to 22 s (708 irreducible k-points) on 4 vCPUs (AMD EPYC), summing to 49 s.", "Together these used 3.3 vCPU-hours."]}}